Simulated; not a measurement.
{"formula": "Mn3Pd5", "space_group": "Cmmm", "property": "dilute substitutional solute", "of": {"solute": "Si"}, "method": {"name": "r²SCAN supercell, relaxed in a fixed cell and corrected for its strain", "program": "dft", "known_error": "In pure non-magnetic metals, plain r²SCAN missed 22 measured heats of solution by 0.13 eV on average and up to 0.5, 32 changes of volume by 0.6 Å³ and up to 3.8, with transition metals' the worst, and 18 bindings with a vacancy by 0.07 eV and up to 0.2, and all three heats at saturation were 0.3 to 0.7 eV too high; no compound was checked; no magnet was checked in this functional."}, "notes": ["An element's sites are numbered in the order in which the structure lists them.", "The remaining notes are on the crystal's structure and ground state.", "r²SCAN can give a metal moments that are too large, or that the real one lacks, and can choose the wrong order.", "r²SCAN's large moments on Mn made several metals' volumes over 5% too large in our tests."], "structure": {"cell": {"a": 7.447, "b": 7.966, "c": 4.001}, "sites": [["Mn", "2a", 0, 0, 0], ["Mn", "4j", 0, 0.2669, 0.5], ["Pd", "2b", 0.5, 0, 0], ["Pd", "4e", 0.25, 0.25, 0], ["Pd", "4h", 0.2323, 0, 0.5]], "relaxed_in": "r²SCAN", "starting_structure": "a calculated one from the Materials Project"}, "values": {"replaces": "Mn", "site": ["Mn", "2a", 0, 0, 0], "heat_of_solution_from_its_element_eV": -1.53, "chemical_potential_of_the_replaced_atom_for_that_heat_from_its_element_eV": -0.88, "heat_of_solution_at_saturation_eV": 0.15, "change_of_volume_Å3_per_solute_atom": -3.5}, "ground_state": {"method": "r²SCAN", "program": "dft", "energy_above_hull_meV_per_atom": 2, "magnetic_order": "ferrimagnetic"}, "notes_on_the_results": {"notes": ["One atom of Si took the place of one of Mn or Pd in a ferrimagnetic supercell of 64 atoms that repeats every 10.9 Å, and the atoms were relaxed in the fixed cell. Each of five unlike sites was calculated.", "Its heat of solution on Mn1 is −1.53 eV, counted from Si (space group Fd-3m), so dissolving it gives off heat. That is for the growth of the host that favours the solute most, with a chemical potential, counted from the element at 0 K, of −0.88 eV for Mn, in equilibrium with solid MnPd₂ from the Materials Project and solid Mn₇Pd₉ from the Materials Project. The heat would be −1.17 eV on Pd1, −1.03 eV on Mn2, −0.51 eV on Pd2 and −0.44 eV on Pd3, in the growth that favours each. At saturation the heat on Mn1 is 0.15 eV, with chemical potentials, counted from the elements at 0 K, of −1.69 eV for Si and −0.88 eV for Mn, in equilibrium with solid MnPd₂ from the Materials Project, solid Mn₇Pd₉ from the Materials Project and solid MnPd₅Si from Alexandria. That heat depends on how stable solid MnPd₅Si really is, for which only a predicted structure was used. The higher the heat at saturation, the less dissolves.", "With the Si on Mn1, relaxing moves the nearest atoms: 8 Pd by 0.10 Å inwards on average; 4 Mn by 0.07 Å outwards. The Si stays on the site, and as nearest neighbours has 8 Pd at 2.52 to 2.66 Å and 4 Mn at 2.99 Å. By the cell's stress and the host's bulk modulus, each atom of Si would shrink the crystal by 3.5 Å³, or 23% of a mean atom's volume. The Si has next to no moment. It changes the crystal's net moment by +4.97 μB.", "On Pd1 the Si would change the volume by −4.5 Å³, and has 8 Pd at 2.56 to 2.73 Å and 4 Mn at 2.87 Å. On Mn2 it would change the volume by −3.5 Å³, and has 10 Pd at 2.59 to 2.75 Å and 2 Mn at 3.10 Å. On Pd2 it would change the volume by −3.5 Å³, and has 6 Pd at 2.60 to 2.70 Å and 6 Mn at 2.77 to 2.81 Å. On Pd3 it would change the volume by −3.2 Å³, and has 6 Pd at 2.56 to 2.69 Å and 6 Mn at 2.69 to 2.94 Å.", "No site between the atoms was calculated. Each cell was relaxed again after the Si had been pushed 0.3 Å off its place, so that no symmetry could hold it. That gained no more than 0.02 eV. A lower form may still have been missed. Zero-point motion and the entropy of vibrations are left out."]}, "run_times": {"this_property": ["Choice of a supercell: 3 s on 16 vCPUs (AMD EPYC).", "r²SCAN single point (8 atoms, 1,152 k-points, spin-polarised): 25 s on 16 vCPUs (AMD EPYC).", "r²SCAN single point, 7 runs (spin-polarised): from 17 s (8 atoms, 1,152 k-points) to 4.7 min (64 atoms, 144 k-points) on 16 vCPUs (AMD EPYC), summing to 19 min.", "r²SCAN relaxation in a fixed cell, 15 runs (64 atoms, 16 k-points, spin-polarised): from 59 s (4 steps) to 3.1 min (5 steps) on 16 vCPUs (AMD EPYC), summing to 27 min.", "Together these used 12 vCPU-hours.", "Its runs, timed or not, include those on the perfect crystal, but not any shared ones behind its elements' energies and its competing phases."]}}